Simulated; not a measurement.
{"material": "amorphous Dy₀.₉Si₀.₁O₁.₅₅ on SiGe", "family": "amorphous insulators on silicon, germanium and other cubic channels", "design": {"channel": "SiGe", "host": "Dy", "guest": "Si", "share": 0.1, "nitrogen": 0}, "what": "one cell of amorphous Dy₀.₉Si₀.₁O₁.₅₅", "formula": "Dy36O62Si4", "method": "Quenched from the melt with the learned potential PET-MAD, which also gave the vibrations, and relaxed with its cell in r²SCAN (our DFT code). The gap with vibrations is from one snapshot, so its difference from the gap at rest is noisy. A gap is at Γ. It passes over one filled level for every 20 anions, and up to as many empty ones that are spread over fewer than ten atoms. The optical permittivity is from r²SCAN in VASP.", "check_against_measurements": {"summary": "This method failed its check, against internal photoemission from one group on 12 channels and photoemission from seven groups on silicon. Between channels, a change in the insulator's conduction edge over the channel's valence edge was 0.68 eV off (root mean square), where 0.5 was allowed and predicting no change gives 0.70. A change of insulator was 0.69 eV off for electrons, against 0.64, and 0.87 for holes, against 0.92. Without silica, both were about twice as far off as predicting no change. Against internal photoemission, the conduction edges of insulators other than silica lay 0.5 eV too low on silicon, on average, and 0.5 eV too high on germanium. Barriers for holes were 0.7 eV too high on average, and Al₂O₃'s and HfO₂'s on silicon 0.9 to 2.3 eV too high. Nine of the alloy channels weren't compared, SiGe among them. The channel's gap, which the barrier for electrons subtracts, is unchecked, as are the density, the permittivity and the bonds.", "properties": {}}, "known_limit": "Where our DFT code holds a lanthanide's 4f shell in the core, it uses pslibrary's PAW files with an added f projector. That projector was set by agreement with VASP, so a repeat in VASP isn't wholly independent.", "caveats": ["The learned potential treated Dy as Y. DFT has Dy with its 4f shell in the core, so the edges leave out any 4f levels.", "By our own rule, a cell is partly crystallised if its cations' strongest Bragg peak is over half a perfect crystal's. Glassy ones have 0.15 to 0.4 of it, and some lie between.", "The hybrid's gaps of these glasses can miss those of real films by about 2 eV either way. Silica's is 9.9 eV against a measured 8.9 (Afanas'ev and Stesmans, 2000)."], "quench_ps": 13.8, "partly_crystallised": false, "density_g_cm3": 7.762, "optical_permittivity_zz": 3.675, "gap_ev": {"r2scan": 3.824, "hse06": 4.842, "dielectric_dependent_pbe0": 5.772, "dielectric_dependent_pbe0_with_vibrations": 5.728}, "cations": {"Dy": {"anions_around": 6.528, "median_bond_angstrom": 2.3}, "Si": {"anions_around": 4.0, "median_bond_angstrom": 1.637}}, "largest_force_left_ev_angstrom": 0.021, "structure_from_learned_potential": {"lattice_angstrom": [[11.565, 0.0, 0.0], [0.0, 11.565, 0.0], [0.0, 0.0, 11.565]], "sites_fractional": [["O", 0.7193, 0.7263, 0.1177], ["Dy", 0.6603, 0.7148, 0.8993], ["Dy", 0.4292, 0.7861, 0.7006], ["O", 0.2182, 0.8386, 0.7435], ["Dy", 0.4315, 0.7247, 0.0617], ["O", 0.9468, 0.5229, 0.0992], ["O", 0.5919, 0.8684, 0.6328], ["Dy", 0.0128, 0.9298, 0.2683], ["O", 0.282, 0.8427, 0.0677], ["O", 0.7386, 0.2478, 0.2798], ["Dy", 0.2418, 0.0308, 0.7339], ["O", 0.5209, 0.3888, 0.9023], ["O", 0.0353, 0.7555, 0.1994], ["O", 0.1827, 0.3535, 0.5569], ["Dy", 0.1319, 0.4624, 0.7301], ["Dy", 0.1636, 0.7581, 0.5732], ["O", 0.0019, 0.834, 0.4443], ["O", 0.7942, 0.6751, 0.6268], ["Dy", 0.596, 0.2033, 0.151], ["O", 0.6577, 0.0909, 0.7624], ["O", 0.3981, 0.7087, 0.8814], ["Dy", 0.0787, 0.2076, 0.9076], ["O", 0.2017, 0.6478, 0.4065], ["Si", 0.9953, 0.9515, 0.5203], ["O", 0.7611, 0.5257, 0.3196], ["O", 0.3276, 0.6168, 0.6415], ["O", 0.5947, 0.0435, 0.2511], ["O", 0.9707, 0.0609, 0.4338], ["O", 0.0694, 0.0749, 0.1383], ["O", 0.1004, 0.1646, 0.726], ["Dy", 0.6043, 0.2856, 0.7428], ["Dy", 0.4068, 0.5294, 0.7949], ["Dy", 0.5345, 0.0315, 0.9044], ["O", 0.4753, 0.9858, 0.4299], ["O", 0.8576, 0.1914, 0.6209], ["O", 0.2754, 0.6025, 0.103], ["O", 0.7872, 0.8474, 0.8437], ["Dy", 0.21, 0.7343, 0.2332], ["O", 0.5579, 0.8603, 0.9988], ["Dy", 0.3586, 0.2597, 0.9289], ["Si", 0.5702, 0.4345, 0.0269], ["O", 0.6962, 0.3779, 0.0558], ["O", 0.5889, 0.6575, 0.4726], ["O", 0.3381, 0.8204, 0.5206], ["O", 0.4568, 0.1821, 0.7915], ["Dy", 0.1185, 0.2481, 0.2165], ["Dy", 0.9077, 0.7084, 0.0732], ["O", 0.2149, 0.5547, 0.8782], ["Dy", 0.8596, 0.4278, 0.9521], ["Dy", 0.8618, 0.3949, 0.2442], ["Dy", 0.0493, 0.2166, 0.5561], ["O", 0.8646, 0.9336, 0.1522], ["Dy", 0.3949, 0.6393, 0.4621], ["Dy", 0.6825, 0.9112, 0.1359], ["O", 0.5092, 0.429, 0.6568], ["Dy", 0.263, 0.0302, 0.1117], ["O", 0.0075, 0.3287, 0.3639], ["O", 0.4414, 0.1254, 0.0481], ["Dy", 0.658, 0.5492, 0.6059], ["Dy", 0.3614, 0.4741, 0.2247], ["O", 0.0208, 0.7387, 0.9285], ["O", 0.2626, 0.1438, 0.2816], ["O", 0.443, 0.6498, 0.261], ["O", 0.9471, 0.2858, 0.097], ["Dy", 0.8267, 0.0209, 0.7723], ["Dy", 0.7294, 0.8188, 0.533], ["O", 0.3521, 0.4503, 0.4137], ["O", 0.7484, 0.3768, 0.5776], ["Dy", 0.5182, 0.046, 0.6194], ["O", 0.0636, 0.6337, 0.6738], ["Dy", 0.9153, 0.7122, 0.7683], ["Dy", 0.2903, 0.0077, 0.425], ["Si", 0.5988, 0.9741, 0.3711], ["Dy", 0.2049, 0.7436, 0.9025], ["Dy", 0.3692, 0.315, 0.5848], ["Dy", 0.1459, 0.4659, 0.4147], ["O", 0.9246, 0.1018, 0.9057], ["O", 0.2035, 0.3019, 0.0404], ["O", 0.6519, 0.8467, 0.3336], ["O", 0.6916, 0.021, 0.467], ["Dy", 0.8793, 0.1102, 0.08], ["O", 0.6898, 0.0863, 0.0368], ["O", 0.1291, 0.9735, 0.5645], ["Dy", 0.6416, 0.6513, 0.2811], ["O", 0.5569, 0.5728, 0.0329], ["O", 0.7905, 0.3391, 0.7922], ["O", 0.3294, 0.1197, 0.5796], ["O", 0.2058, 0.915, 0.2819], ["Dy", 0.1323, 0.4813, 0.0365], ["O", 0.4842, 0.3694, 0.1222], ["O", 0.0336, 0.3963, 0.8838], ["O", 0.3008, 0.3651, 0.7666], ["O", 0.2349, 0.0948, 0.9203], ["Si", 0.8482, 0.3282, 0.6646], ["O", 0.973, 0.3806, 0.6414], ["O", 0.1787, 0.4333, 0.2335], ["Dy", 0.7276, 0.2099, 0.4654], ["O", 0.5707, 0.6401, 0.7512], ["O", 0.5643, 0.2208, 0.5571], ["O", 0.4227, 0.9602, 0.7678], ["O", 0.9004, 0.9237, 0.6221], ["O", 0.8154, 0.6034, 0.8959]]}, "structure_after_r2scan": {"lattice_angstrom": [[11.669, 0.192, 0.118], [0.192, 11.541, 0.095], [0.118, 0.095, 11.052]], "sites_fractional": [["O", 0.7173, 0.7216, 0.1224], ["Dy", 0.6689, 0.7206, 0.8677], ["Dy", 0.4431, 0.7838, 0.6879], ["O", 0.1651, 0.8451, 0.7515], ["Dy", 0.4396, 0.7284, 0.056], ["O", 0.9217, 0.5291, 0.1177], ["O", 0.6152, 0.8656, 0.6856], ["Dy", 0.0153, 0.9354, 0.2594], ["O", 0.2894, 0.8494, 0.0632], ["O", 0.7508, 0.2277, 0.2674], ["Dy", 0.2336, 0.0336, 0.7396], ["O", 0.5265, 0.379, 0.8966], ["O", 0.0408, 0.7598, 0.1882], ["O", 0.1874, 0.3664, 0.5346], ["Dy", 0.1417, 0.4425, 0.7325], ["Dy", 0.1706, 0.7486, 0.5766], ["O", 0.034, 0.8411, 0.4505], ["O", 0.7974, 0.6671, 0.633], ["Dy", 0.5887, 0.2052, 0.1501], ["O", 0.6633, 0.0902, 0.7596], ["O", 0.3966, 0.7123, 0.8695], ["Dy", 0.0738, 0.2145, 0.9311], ["O", 0.2128, 0.634, 0.4055], ["Si", 0.9889, 0.9575, 0.5205], ["O", 0.7363, 0.5186, 0.3635], ["O", 0.3263, 0.6271, 0.6442], ["O", 0.5925, 0.0423, 0.2497], ["O", 0.9333, 0.0474, 0.4191], ["O", 0.0669, 0.0883, 0.1361], ["O", 0.1221, 0.2069, 0.7386], ["Dy", 0.6113, 0.2841, 0.7327], ["Dy", 0.4153, 0.5284, 0.79], ["Dy", 0.5302, 0.0314, 0.9009], ["O", 0.4735, 0.9744, 0.4365], ["O", 0.8818, 0.1789, 0.6299], ["O", 0.2696, 0.6136, 0.0966], ["O", 0.8239, 0.8377, 0.8697], ["Dy", 0.2139, 0.7397, 0.2366], ["O", 0.5656, 0.8568, 0.9866], ["Dy", 0.355, 0.2651, 0.9234], ["Si", 0.5669, 0.4353, 0.0231], ["O", 0.691, 0.3806, 0.0663], ["O", 0.5801, 0.6804, 0.4843], ["O", 0.3285, 0.8287, 0.5223], ["O", 0.4612, 0.1787, 0.783], ["Dy", 0.1108, 0.2637, 0.2267], ["Dy", 0.902, 0.7164, 0.0654], ["O", 0.2273, 0.5445, 0.8739], ["Dy", 0.8546, 0.432, 0.9556], ["Dy", 0.8439, 0.3985, 0.2526], ["Dy", 0.0688, 0.2188, 0.5562], ["O", 0.8651, 0.9345, 0.145], ["Dy", 0.3982, 0.6181, 0.4628], ["Dy", 0.6863, 0.9094, 0.1282], ["O", 0.5177, 0.4318, 0.6374], ["Dy", 0.2635, 0.038, 0.1157], ["O", 0.9838, 0.3313, 0.3742], ["O", 0.4401, 0.1284, 0.0501], ["Dy", 0.6702, 0.537, 0.5796], ["Dy", 0.341, 0.4728, 0.2256], ["O", 0.0369, 0.6749, 0.9323], ["O", 0.252, 0.1515, 0.292], ["O", 0.4413, 0.6489, 0.2553], ["O", 0.9448, 0.2944, 0.1013], ["Dy", 0.8303, 0.0157, 0.7869], ["Dy", 0.7257, 0.8159, 0.5448], ["O", 0.3961, 0.4397, 0.4062], ["O", 0.7529, 0.3516, 0.5731], ["Dy", 0.5174, 0.0507, 0.6213], ["O", 0.0654, 0.6011, 0.6326], ["Dy", 0.9342, 0.6998, 0.7617], ["Dy", 0.2875, 0.0064, 0.4304], ["Si", 0.5961, 0.9683, 0.3724], ["Dy", 0.2108, 0.738, 0.9092], ["Dy", 0.3812, 0.315, 0.5651], ["Dy", 0.086, 0.4907, 0.4405], ["O", 0.9241, 0.11, 0.9129], ["O", 0.2033, 0.3165, 0.0503], ["O", 0.6545, 0.8437, 0.331], ["O", 0.683, 0.0079, 0.4774], ["Dy", 0.8658, 0.1238, 0.0957], ["O", 0.6859, 0.0891, 0.029], ["O", 0.1074, 0.0196, 0.5641], ["Dy", 0.6325, 0.6528, 0.2855], ["O", 0.5566, 0.5738, 0.0102], ["O", 0.794, 0.3338, 0.796], ["O", 0.3259, 0.1226, 0.5795], ["O", 0.2059, 0.9229, 0.2769], ["Dy", 0.1173, 0.5022, 0.039], ["O", 0.4754, 0.3761, 0.1203], ["O", 0.0305, 0.404, 0.8911], ["O", 0.3172, 0.366, 0.7508], ["O", 0.2365, 0.1038, 0.9255], ["Si", 0.8572, 0.317, 0.665], ["O", 0.973, 0.3817, 0.632], ["O", 0.1553, 0.45, 0.2502], ["Dy", 0.754, 0.1824, 0.4625], ["O", 0.5738, 0.6302, 0.7357], ["O", 0.5715, 0.2139, 0.5438], ["O", 0.4077, 0.9556, 0.7651], ["O", 0.8968, 0.9138, 0.6243], ["O", 0.8187, 0.6037, 0.8874]]}, "run_times": ["r²SCAN and HSE06 on the channel's crystal in our DFT code (8 atoms): 40 s on 16 vCPUs (AMD EPYC).", "melt, quench and vibrations of the glass with PET-MAD, 6 runs (102 atoms): 1,871 to 2,344 s each on 4 vCPUs (AMD EPYC, Intel Xeon).", "r²SCAN relaxation of the glass in our DFT code, 6 runs (102 atoms): 235 to 372 s each on 16 vCPUs (AMD EPYC, Intel Xeon).", "levels of the glass in our DFT code, once with HSE06 and twice with dielectric-dependent PBE0, 6 runs (102 atoms): 291 to 630 s each on 16 vCPUs (AMD EPYC, Intel Xeon).", "melt and quench of the insulator on the channel with PET-MAD, 10 runs (216 atoms): 834 to 1,366 s each on 16 vCPUs (AMD EPYC).", "r²SCAN relaxation of the stack in our DFT code, 10 runs (216 atoms): 158 to 418 s each on 16 vCPUs (AMD EPYC, Intel Xeon)."]}